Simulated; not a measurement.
{"material": "amorphous SiO₂/largely crystalline HfO₂ with an oxide layer of 50% Be and 50% V", "family": "dipole layers between amorphous silica and largely crystalline hafnia", "design": {"dopant": "V", "codopant": "Be", "share": 50}, "added_cations_1e14_per_cm2": {"Be": 3.63, "V": 3.63}, "method": "Learned potentials made this structure. NEP89 quenched the two films, and PET-MAD relaxed them, and then, with every mass set to 25 u, melted the middle of the stack at 5000 K, held it at 3200 K for 4.5 ps, cooled it to 1400 K in 9 ps and then to 100 K, and relaxed it. r²SCAN at 500 eV (PAW, Γ point, dipole correction) then relaxed it for up to 12 steps, towards 0.12 eV/Å. Atoms tagged 0 stayed where the potentials put them, and those tagged 2 moved as one body. The undoped stacks' and crystalline oxides' values were calculated beforehand in the DFT code, with the same PAW files. A threshold shift is the vacuum step of a blank, which is the same stack with a layer of HfO₂, less this stack's.", "check_against_measurements": "This method missed its check: for six elements, differences between mean shifts were 0.32 V off, where 0.25 was allowed and predicting no change gives 0.44. That supports a large change's direction, and not its size. The other quantities are unchecked. No measured shift was compared for Be. No measured shift was compared for V.", "limits": "There is no silicon channel, gate metal or fixed charge, and the layer was put at the interface by hand. The potentials have no explicit long-range electrostatics. PET-MAD's energies favour large dipoles more than r²SCAN's do, so it probably exaggerates differences between layers. The slab's free faces can set its gap. The melt's height is fixed by an assumed volume for each oxide, which the added thickness mostly repeats.", "note": "This is one small glass. Its step scatters from glass to glass by 0.6 to 1.2 V, depending on the layer, so only the mean of many is a prediction. A state's shares are as the DFT code divides it among the atoms, and another division would give other shares.", "zero_of_the_shifts": "The blank only adds HfO₂ to HfO₂, which should shift nothing, yet its vacuum step lies 0.26 ± 0.05 V from that of the stack with no layer, for an unknown cause. So the zero of these shifts is unsure by about that much, and those from the blank were mostly more negative than the measured ones.", "threshold_shift_of_all_cells_V": {"mean": 0.004, "standard_error": 0.084, "cells": 123, "mean_from_the_stack_with_no_layer": 0.261}, "r2SCAN": {"vacuum_step_hafnia_less_silica_eV": -0.616, "slab_gap_eV": 2.048, "highest_filled_state_shares": {"O": 0.96, "Si": 0.0, "Hf": 0.04, "V": 0.0, "Be": 0.0}, "lowest_empty_state_shares": {"O": 0.27, "Si": 0.01, "Hf": 0.02, "V": 0.7, "Be": 0.0}, "threshold_shift_V": -0.753, "largest_force_left_eV_per_angstrom": 0.106, "dopants": {"Be": {"effective_coordination_number": 3.21, "oxygen_bond_angstrom": 1.596, "share_of_its_oxygens_on_Si": 0.67, "share_of_its_oxygens_on_Hf": 0.5}, "V": {"effective_coordination_number": 3.92, "oxygen_bond_angstrom": 1.722, "share_of_its_oxygens_on_Si": 0.33, "share_of_its_oxygens_on_Hf": 0.47}}, "Si_O_Si_bridges": 41, "oxygens_on_one_Si": 15, "O_O_bonds": 0}, "structure_from_the_learned_potentials": {"cell_angstrom": [10.5, 10.5, 29.0], "elements": "O O Si O O O O Si Si O O Si O O O Si O O Si Si Si O O Si O O O Si O O Si Si O O O O O Si Si O O O Si Si O O Si O O Si O O O O O O O O O Si O Si Si O O O O Si Si O O Si Hf O O O Hf Hf O O O Hf O Hf O Hf Hf O O Hf Hf O O O O Hf O O O O Hf Hf O Hf Hf O O O O O O O O O Hf Hf Hf Hf O O O O O Hf O O Hf O O O O Hf O O O Hf Hf O O O Hf O O O V O V O Be O Be V O O O O Be O O O Be O V O O O", "tags": "1000101110101100011011011111001100111011010100010001010111100101000010001122121211112122222221222112121221121122111212221221111111121222112212211111111111111111111111", "positions_angstrom": [[9.669, 2.14, 11.053], [0.514, 7.755, 8.138], [7.578, 5.099, 6.176], [5.448, 2.96, 7.53], [0.098, 10.231, 11.086], [6.96, 9.418, 5.959], [8.326, 4.756, 11.529], [0.852, 2.393, 11.204], [2.608, 0.575, 9.553], [1.35, 4.02, 5.592], [0.413, 6.396, 12.22], [0.034, 3.964, 6.576], [1.455, 1.707, 9.843], [7.947, 6.658, 12.875], [3.249, 5.728, 5.822], [6.077, 6.374, 8.43], [7.47, 6.648, 5.602], [9.555, 6.254, 9.573], [9.442, 0.545, 10.367], [3.808, 7.034, 6.586], [5.076, 3.023, 11.218], [5.558, 6.169, 12.827], [5.039, 7.69, 5.757], [7.611, 4.374, 15.608], [8.435, 3.824, 9.365], [7.91, 0.13, 10.652], [5.918, 1.766, 10.6], [8.258, 5.338, 9.914], [6.71, 7.757, 7.863], [0.316, 5.029, 7.768], [6.47, 0.396, 9.928], [4.279, 9.442, 11.446], [4.504, 6.445, 7.96], [2.979, 3.756, 7.663], [3.902, 3.58, 14.762], [2.949, 10.37, 11.01], [6.102, 3.974, 11.922], [4.164, 3.02, 8.487], [6.959, 5.214, 12.655], [1.579, 9.675, 13.439], [4.05, 3.232, 5.339], [1.704, 6.064, 9.888], [5.555, 2.891, 5.924], [4.071, 6.706, 12.565], [9.461, 0.794, 8.77], [3.743, 1.508, 8.896], [9.966, 0.881, 7.24], [5.438, 9.725, 10.364], [0.534, 10.145, 6.928], [2.902, 4.169, 6.072], [2.411, 9.718, 8.667], [6.766, 6.116, 9.909], [6.595, 4.036, 5.412], [3.891, 2.566, 12.275], [0.008, 2.388, 6.964], [7.29, 4.414, 14.038], [4.482, 5.835, 16.122], [3.578, 7.394, 13.984], [1.048, 3.974, 11.306], [0.559, 6.25, 8.778], [9.084, 4.483, 6.01], [5.291, 9.084, 17.185], [1.488, 8.949, 7.582], [4.415, 3.763, 9.906], [8.576, 0.774, 6.43], [6.12, 1.372, 5.749], [6.996, 5.216, 7.711], [7.029, 0.372, 6.685], [1.526, 5.531, 11.429], [2.605, 8.134, 6.696], [6.599, 0.377, 8.309], [6.583, 7.89, 6.238], [4.032, 0.33, 19.543], [5.743, 9.442, 19.748], [6.692, 5.53, 23.653], [1.773, 0.282, 21.847], [1.977, 3.58, 19.08], [2.884, 9.028, 22.129], [5.336, 7.652, 18.008], [9.55, 3.78, 21.648], [0.358, 8.718, 19.284], [0.118, 9.726, 14.97], [6.646, 9.921, 17.289], [9.238, 3.717, 19.588], [4.25, 2.032, 23.617], [3.307, 9.516, 14.478], [0.298, 0.278, 23.234], [4.303, 0.282, 21.653], [9.499, 2.031, 23.608], [2.887, 2.031, 22.138], [8.134, 5.529, 22.125], [9.497, 5.534, 23.604], [6.694, 9.024, 23.653], [5.799, 5.47, 19.2], [1.441, 2.03, 23.661], [5.549, 0.276, 23.238], [4.301, 3.778, 21.654], [1.699, 0.428, 18.558], [3.002, 9.138, 19.991], [7.02, 3.777, 21.846], [2.041, 8.953, 18.131], [5.548, 7.276, 23.231], [9.627, 8.75, 13.435], [5.548, 3.778, 23.239], [8.136, 2.028, 22.13], [8.323, 5.671, 20.081], [2.919, 5.191, 19.779], [1.771, 3.78, 21.847], [10.457, 1.161, 15.463], [4.02, 3.911, 17.672], [9.548, 7.278, 21.642], [7.02, 0.278, 21.843], [2.979, 5.566, 12.148], [9.265, 8.729, 16.089], [6.025, 3.55, 18.425], [0.296, 3.779, 23.236], [6.635, 7.487, 19.586], [2.884, 5.531, 22.131], [1.44, 5.532, 23.655], [9.552, 0.283, 21.646], [4.824, 8.575, 15.689], [4.298, 7.277, 21.647], [6.693, 2.026, 23.657], [7.3, 0.189, 19.091], [8.176, 1.951, 20.081], [7.763, 5.911, 16.105], [0.018, 0.395, 19.595], [9.144, 0.302, 18.292], [1.046, 3.239, 17.144], [1.309, 3.271, 14.462], [5.699, 1.599, 18.959], [0.295, 7.279, 23.228], [8.134, 8.915, 20.07], [1.767, 7.28, 21.836], [4.25, 9.027, 23.603], [8.134, 9.028, 22.123], [4.018, 5.959, 18.181], [9.094, 3.59, 15.675], [7.018, 7.278, 21.836], [1.442, 9.026, 23.653], [9.888, 6.92, 19.449], [9.5, 9.03, 23.598], [4.249, 5.532, 23.608], [6.213, 3.76, 16.319], [9.011, 7.101, 16.592], [0.337, 2.437, 19.654], [0.212, 2.858, 15.718], [7.942, 3.733, 18.123], [8.662, 3.352, 10.771], [1.761, 9.246, 15.994], [4.427, 7.074, 15.286], [9.575, 7.063, 13.25], [1.398, 1.58, 12.468], [0.294, 5.058, 19.382], [3.23, 1.099, 14.637], [3.977, 9.948, 17.642], [1.289, 10.493, 12.114], [8.198, 7.349, 18.205], [3.965, 7.85, 11.401], [10.38, 6.605, 17.358], [4.622, 4.272, 16.05], [9.864, 6.528, 14.786], [2.999, 2.556, 13.844], [4.55, 9.853, 12.964], [3.07, 2.115, 19.993], [2.517, 7.106, 17.779]]}, "structure_after_r2SCAN": {"cell_angstrom": [10.5, 10.5, 29.0], "elements": "O O Si O O O O Si Si O O Si O O O Si O O Si Si Si O O Si O O O Si O O Si Si O O O O O Si Si O O O Si Si O O Si O O Si O O O O O O O O O Si O Si Si O O O O Si Si O O Si Hf O O O Hf Hf O O O Hf O Hf O Hf Hf O O Hf Hf O O O O Hf O O O O Hf Hf O Hf Hf O O O O O O O O O Hf Hf Hf Hf O O O O O Hf O O Hf O O O O Hf O O O Hf Hf O O O Hf O O O V O V O Be O Be V O O O O Be O O O Be O V O O O", "tags": "1000101110101100011011011111001100111011010100010001010111100101000010001122121211112122222221222112121221121122111212221221111111121222112212211111111111111111111111", "positions_angstrom": [[9.698, 2.121, 11.041], [0.514, 7.755, 8.138], [7.578, 5.099, 6.176], [5.448, 2.96, 7.53], [0.133, 10.197, 11.073], [6.96, 9.418, 5.959], [8.367, 4.732, 11.478], [0.886, 2.363, 11.216], [2.623, 0.565, 9.557], [1.35, 4.02, 5.592], [0.5, 6.41, 12.133], [0.034, 3.964, 6.576], [1.469, 1.689, 9.837], [8.034, 6.672, 12.774], [3.249, 5.728, 5.822], [6.077, 6.374, 8.43], [7.47, 6.648, 5.602], [9.556, 6.264, 9.555], [9.475, 0.519, 10.366], [3.808, 7.034, 6.586], [5.136, 3.021, 11.196], [5.634, 6.178, 12.783], [5.039, 7.69, 5.757], [7.838, 4.351, 15.516], [8.48, 3.818, 9.318], [7.941, 0.101, 10.649], [5.966, 1.756, 10.584], [8.272, 5.326, 9.881], [6.71, 7.757, 7.863], [0.316, 5.029, 7.768], [6.505, 0.379, 9.926], [4.322, 9.421, 11.411], [4.504, 6.445, 7.96], [2.979, 3.756, 7.663], [4.182, 3.506, 14.736], [2.99, 10.347, 10.996], [6.147, 3.976, 11.911], [4.164, 3.02, 8.487], [7.037, 5.225, 12.606], [1.752, 9.628, 13.411], [4.05, 3.232, 5.339], [1.74, 6.023, 9.839], [5.555, 2.891, 5.924], [4.131, 6.686, 12.532], [9.461, 0.794, 8.77], [3.743, 1.508, 8.896], [9.966, 0.881, 7.24], [5.467, 9.702, 10.317], [0.534, 10.145, 6.928], [2.902, 4.169, 6.072], [2.411, 9.718, 8.667], [6.777, 6.106, 9.899], [6.595, 4.036, 5.412], [3.947, 2.541, 12.228], [0.008, 2.388, 6.964], [7.419, 4.436, 13.977], [4.813, 5.773, 16.01], [3.683, 7.352, 13.97], [1.082, 3.949, 11.3], [0.559, 6.25, 8.778], [9.084, 4.483, 6.01], [5.696, 9.018, 17.012], [1.488, 8.949, 7.582], [4.459, 3.764, 9.893], [8.576, 0.774, 6.43], [6.12, 1.372, 5.749], [6.996, 5.216, 7.711], [7.029, 0.372, 6.685], [1.596, 5.496, 11.385], [2.605, 8.134, 6.696], [6.599, 0.377, 8.309], [6.583, 7.89, 6.238], [4.567, 0.273, 19.413], [6.263, 9.386, 19.59], [7.292, 5.437, 23.511], [2.373, 0.189, 21.705], [2.53, 3.535, 18.967], [3.484, 8.936, 21.987], [5.753, 7.617, 17.884], [10.15, 3.688, 21.507], [0.812, 8.667, 19.19], [0.34, 9.708, 14.949], [7.059, 9.845, 17.097], [9.784, 3.654, 19.446], [4.85, 1.939, 23.476], [3.492, 9.482, 14.471], [0.897, 0.186, 23.093], [4.903, 0.19, 21.511], [10.098, 1.939, 23.467], [3.487, 1.939, 21.996], [8.734, 5.437, 21.984], [10.097, 5.442, 23.463], [7.293, 8.932, 23.512], [6.231, 5.446, 19.088], [2.041, 1.937, 23.52], [6.148, 0.184, 23.096], [4.9, 3.686, 21.512], [2.156, 0.39, 18.481], [3.548, 9.062, 19.853], [7.619, 3.685, 21.705], [2.475, 8.936, 18.075], [6.147, 7.184, 23.09], [9.784, 8.734, 13.413], [6.148, 3.685, 23.097], [8.736, 1.936, 21.989], [8.871, 5.566, 19.944], [3.43, 5.154, 19.713], [2.37, 3.687, 21.706], [10.686, 1.16, 15.346], [4.31, 3.871, 17.592], [10.147, 7.186, 21.5], [7.62, 0.186, 21.702], [3.048, 5.538, 12.107], [9.506, 8.626, 15.994], [6.425, 3.51, 18.37], [0.895, 3.687, 23.095], [7.06, 7.441, 19.496], [3.484, 5.439, 21.99], [2.039, 5.44, 23.514], [10.152, 0.191, 21.505], [5.127, 8.503, 15.552], [4.898, 7.184, 21.506], [7.292, 1.933, 23.516], [7.819, 0.095, 18.867], [8.887, 1.749, 19.92], [7.993, 5.846, 16.105], [0.425, 0.4, 19.45], [9.65, 0.18, 18.035], [1.231, 3.172, 17.036], [1.559, 3.298, 14.368], [6.244, 1.527, 18.862], [0.895, 7.186, 23.087], [8.645, 8.843, 19.923], [2.367, 7.187, 21.695], [4.85, 8.935, 23.462], [8.734, 8.936, 21.982], [4.432, 5.965, 18.068], [9.307, 3.562, 15.54], [7.618, 7.186, 21.694], [2.042, 8.934, 23.512], [10.372, 6.86, 19.291], [10.099, 8.938, 23.457], [4.848, 5.44, 23.467], [6.512, 3.682, 16.285], [9.319, 7.001, 16.494], [0.9, 2.403, 19.527], [0.428, 2.847, 15.611], [8.32, 3.602, 18.118], [8.736, 3.344, 10.72], [1.991, 9.23, 15.964], [4.678, 7.014, 15.172], [9.67, 7.066, 13.159], [1.429, 1.526, 12.455], [0.81, 5.014, 19.203], [3.372, 1.062, 14.615], [4.418, 9.925, 17.498], [1.357, 10.453, 12.099], [8.593, 7.274, 18.118], [3.994, 7.831, 11.372], [10.738, 6.516, 17.182], [4.914, 4.202, 16.006], [9.984, 6.434, 14.653], [3.184, 2.544, 13.853], [4.662, 9.835, 12.91], [3.64, 2.066, 19.849], [2.906, 7.069, 17.68]]}, "run_times": ["melt and quench of 2 cells with the learned potential PET-MAD, 64 runs (166 atoms): 1,975 to 5,824 s each on 4 vCPUs (AMD EPYC, Intel Xeon).", "r²SCAN relaxation, 127 runs (166 atoms): 112 to 1,187 s each on 16 vCPUs (AMD EPYC, Intel Xeon).", "HSE06 single point, 4 runs (166 atoms): 580 to 856 s each on 16 vCPUs (AMD EPYC, Intel Xeon)."]}